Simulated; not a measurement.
{"formula": "Ni12AlSb3", "space_group": "P4/mmm", "property": "Bader charges", "method": {"name": "r²SCAN, with Bader's analysis of the density", "program": "our DFT code", "known_error": "In our tests on over 100 crystals, our DFT code's and VASP's mean charges of an element differed by 0.01 e in the median, and by about 0.3 e at most, in perchlorates, where our DFT code's match a calculation with all the electrons."}, "notes": ["Sites are numbered by element in the order of the structure's list, and are given only where an element's atoms differ by 0.05 e or more.", "A Bader charge is not an oxidation state: in a salt it's usually smaller, and in an alloy it also counts how the atoms share the space.", "Our own script averages the atoms' charges, and gives any maximum of the density on a bond between two like atoms of a non-metal or metalloid to those atoms.", "Electrons between the atoms, as in an electride, count as an atom's unless the density has a maximum there.", "The values leave out spin–orbit coupling."], "structure": {"cell": {"a": 3.661, "c": 14.506}, "sites": [["Ni", "1a", 0, 0, 0], ["Ni", "1b", 0, 0, 0.5], ["Ni", "2g", 0, 0, 0.2471], ["Ni", "4i", 0, 0.5, 0.117], ["Ni", "4i", 0, 0.5, 0.3724], ["Al", "1c", 0.5, 0.5, 0], ["Sb", "1d", 0.5, 0.5, 0.5], ["Sb", "2h", 0.5, 0.5, 0.242]], "relaxed_in": "r²SCAN", "starting_structure": "a calculated one from the Alexandria database"}, "values": {"mean_charges_e": {"Ni": -0.25, "Al": 1.95, "Sb": 0.34}, "charges_of_unlike_sites_e": {"Ni1": -0.47, "Ni2": -0.12, "Ni3": -0.13, "Ni4": -0.43, "Ni5": -0.1}, "mean_basin_volumes_Å3": {"Ni": 11.8, "Al": 5.5, "Sb": 16.0}}, "ground_state": {"method": "r²SCAN", "program": "our DFT code", "energy_above_hull_meV_per_atom": 24, "magnetic_order": "none"}, "run_times": {"this_property": ["Our DFT code, r²SCAN single point with Bader charges (16 atoms, 1,176 k-points): 38 s on 16 vCPUs (AMD EPYC)."]}}